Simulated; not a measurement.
{"material": "amorphous Ta₅₀Nb₃₀Bi₂₀ oxide", "nominal_atomic_percent": {"Bi": 6.06, "Nb": 9.09, "O": 69.7, "Ta": 15.15}, "how_its_cells_were_made": "The learned potential PET-MAD-S 1.6 cooled 6 melts of about 99 atoms (starting temperature 4200 to 4400 K) at 92 to 96 K/ps, with its pressure corrected to DFT's, to 45% of their starting temperature, and then to 300 K in a few ps. VASP, in r²SCAN+rVV10 without spin, then relaxed each glass's atoms and volume at 0 K. Springs kept the hot anions from pairing. So fast a quench leaves more disorder than a real glass has, and the composition may really crystallise or unmix.", "cells": 6, "density": {"method": "The volume that VASP's r²SCAN+rVV10 gave after the learned potential's quench.", "known_error": "It was 4% from the measured density (root mean square) in 45 oxide glasses and dense films.", "g_per_cm3": 6.59}, "thermal_conductivity": {"method": "Calculated by the harmonic theory of Allen and Feldman, in r²SCAN+rVV10 without spin, by our plane-wave PAW DFT code. That relaxed each cell's atoms again at its volume, to 0.003 eV/Å, and found its force constants by perturbation theory, at 500 eV and Γ. They were interpolated to 4×4×4 wavevectors, with the long-ranged forces of the Born charges. A mode's diffusivity sums its couplings to the others by the heat flux, and we gave that sum's delta function a Gaussian's standard deviation of 1 to 1.1 meV, which is four spacings of the lower half of the modes. The modes have Bose–Einstein statistics, and the structure is frozen at every temperature. Anharmonicity, the long free paths of sound waves, any electrons' heat and a film's interfaces are left out.", "known_error": "It usually reads low, and it failed its check on films. For about 55 bulk oxide glasses at room temperature, it gave a median 0.8 of the measured value, and 0.65 to 1.1 for eight in ten. About a quarter of those were measured as diffusivities, which we multiplied by our own heat capacities. For 19 oxide and nitride films the median was 0.8 too, but that range was 0.5 to 1.6, and it predicted the changes between one laboratory's films no better than assuming none. In–Zn and In–Ga–Zn oxides read 0.45 to 0.75, and no oxide of Hf or Zr could be checked. Other temperatures are nearly unchecked, and the cold values can be much lower still, as Si₃N₄'s was at 100 K.", "numerical_tests": "In tests on three to fourteen oxide cells each, other k-points, a higher cutoff or HSE06 moved the value at 300 K by under 2%. Twice the atoms moved Al₂O₃'s by 2%, and SiO₂'s by −1 ± 8%. VASP's force constants, with our own sum, agreed within 3% in two cells.", "cautions": ["Some of these results are doubtful; see the notes after them."], "at_300_k_w_per_m_k": 0.613, "its_standard_error_over_the_cells": 0.02, "by_cell_at_300_k_w_per_m_k": {"1": 0.65, "2": 0.611, "3": 0.671, "4": 0.609, "5": 0.549, "6": 0.59}, "thermal_diffusivity_at_300_k_mm2_per_s": 0.295, "by_temperature_w_per_m_k": {"100 K": 0.327, "150 K": 0.436, "200 K": 0.514, "250 K": 0.571, "300 K": 0.613, "400 K": 0.668, "500 K": 0.7, "600 K": 0.72}, "notes_on_the_results": {"cautions": ["In cells 2 and 5, some interpolated modes away from Γ are imaginary, and are left out."]}}, "minimum_thermal_conductivity": {"method": "Cahill and Pohl's formula, for comparison, with the speeds of sound from Voigt's averages of VASP's r²SCAN+rVV10 elastic constants. For those a learned potential proposed how the ions follow a strain.", "known_error": "For about 75 oxides and nitrides, the value at 300 K was a median 1.0 times the measured one, and 0.7 to 1.6 for eight in ten. Such cells' Young's moduli average about a fifth under the measured ones, so the speeds are probably a tenth low.", "longitudinal_and_transverse_speeds_km_per_s": [3.55, 1.97], "at_300_k_w_per_m_k": 0.65, "at_high_temperature_w_per_m_k": 0.68}, "thermodynamics": {"method": "Our harmonic sums over the same r²SCAN+rVV10 modes of our DFT code, at constant volume.", "known_error": "They weren't checked against measurements. They leave out anharmonicity, expansion, the glass transition and the configurational entropy.", "heat_capacity_j_per_g_k": {"100 K": 0.145, "150 K": 0.206, "200 K": 0.253, "250 K": 0.289, "300 K": 0.315, "400 K": 0.35, "500 K": 0.37, "600 K": 0.383}, "vibrational_entropy_at_300_k_j_per_k_and_mole_of_atoms": 21.8, "zero_point_energy_mev_per_atom": 68.0}, "vibrations": {"method": "Our sums over the same harmonic r²SCAN+rVV10 modes and Allen–Feldman diffusivities of our DFT code, with the cells pooled. A participation ratio is 1 where all atoms share a mode's energy equally.", "known_error": "They weren't checked against measurements. In four cells of various glasses, VASP's wavenumbers agreed within about 5 cm⁻¹ (root mean square). So small a cell describes the lowest band poorly, and overstates a localised mode's participation ratio.", "columns": ["per cent of the modes", "their mean diffusivity in mm²/s", "per cent of the conductivity at 300 K", "their mean participation ratio at Γ", "per cent of the infrared intensity at Γ, by the Born charges of every cell"], "by_wavenumber_per_cm": {"0 to 100": [13.4, 0.436, 25.9, 0.23, 1.2], "100 to 200": [18.1, 0.295, 22.9, 0.38, 5.5], "200 to 300": [16.8, 0.295, 19.7, 0.39, 12.3], "300 to 400": [13.6, 0.263, 12.8, 0.34, 12.8], "400 to 500": [11.1, 0.198, 6.9, 0.24, 12.1], "500 to 600": [6.9, 0.205, 3.7, 0.17, 17.1], "600 to 700": [8.4, 0.229, 4.0, 0.2, 24.3], "700 to 800": [4.0, 0.274, 1.9, 0.2, 9.5], "800 to 900": [4.5, 0.305, 1.8, 0.19, 3.6], "900 to 1000": [3.4, 0.119, 0.4, 0.11, 1.7], "1000 to 1100": [0.1, 0.003, 0.0, 0.07, 0.0]}}, "dielectric_response": {"method": "Perturbation theory in r²SCAN+rVV10 by our DFT code, on a shifted 2×2×2 mesh, with the ions' part from the harmonic modes at Γ. One soft mode can dominate that part in a cell, so these are medians over every cell.", "known_error": "These weren't themselves checked against measurements. In 356 oxide cells both constants were a median 2% above those of a method in VASP, whose static constant erred by about 25% against measured oxides. That one was 1.6 to 1.8 times too high for five of nine films with much La or Zr, and only 0.4 to 0.6 of the four highest measured constants, those of Nb₂O₅, SrTa₂O₆, LaLuO₃ and a bismuth borate.", "electronic_dielectric_constant": 4.47, "static_dielectric_constant": 21.4, "mean_born_charges_e": {"Bi": 4.42, "Nb": 5.82, "O": -2.48, "Ta": 6.2}}, "run_times": ["r²SCAN+rVV10 relaxation, perturbation theory with a field and Allen–Feldman sums in our DFT code, 6 runs (99 atoms): 602 to 998 s each on 16 vCPUs (AMD EPYC)."]}